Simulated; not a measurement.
{"formula": "RbMnZrF7", "space_group": "Cmcm", "property": "effective masses", "method": {"name": "r²SCAN+U without spin–orbit coupling or phonons, as the bare bands' conductivity masses, averaged over each edge's carriers at 300 K", "program": "The DFT code and BoltzTraP2 26.3.1"}, "notes": ["A carrier's mass is the harmonic mean over directions.", "The distance to the next band is the least at one k-point, among the states within 0.1 eV of the edge.", "The masses are averaged over magnetic domains.", "The moments are held in their order, which a real crystal may have lost at 300 K. Another order, even of nearly the same energy, can halve or double a heavy mass.", "Values are capped at 50 mₑ. A heavier mass is only rough, and the interpolation's noise can make it far too light.", "These masses can depend strongly on the U, and with the same U two codes differed by a quarter in one of our tests. Real carriers in such a crystal may hop as small polarons, which are left out.", "The remaining notes are on the crystal's structure and ground state.", "A measured crystal that otherwise matches it is reported with a distortion to a lower symmetry, which the calculated one lacks.", "In our tests on five chlorides and bromides, the gap in r²SCAN with a U was up to 1.5 eV too narrow. We have tested no fluoride, whose gap may be several eV too narrow.", "r²SCAN+U can choose the wrong magnetic order, or give one to a crystal that really has none."], "caution": "Some of these results are doubtful; see the notes after them.", "structure": {"cell": {"a": 6.669, "b": 10.957, "c": 8.31}, "sites": [["Rb", "4a", 0, 0, 0], ["Mn", "4c", 0, 0.3083, 0.25], ["Zr", "4c", 0, 0.6917, 0.25], ["F", "4c", 0, 0.505, 0.25], ["F", "8f", 0, 0.2983, 0.5061], ["F", "8g", 0.1829, 0.8487, 0.25], ["F", "8g", 0.1984, 0.1419, 0.25]], "relaxed_in": "r²SCAN+U (U = 1.7 eV on Mn)", "starting_structure": "a measured one from the Crystallography Open Database"}, "values": {"electron_mass_mₑ": 17, "electron_masses_by_direction_mₑ": {"along b": 11, "along c": 18, "along a": 26}, "electron_density_of_states_mass_mₑ": 9.0, "effective_density_of_conduction_states_at_300_K_per_cm3": 6.8e+20, "distance_to_the_next_conduction_band_of_its_spin_eV": 0.0, "hole_mass_mₑ": "over 50", "hole_masses_by_direction_mₑ": {"along a": "over 50", "along c": "over 50", "along b": "over 50"}, "hole_density_of_states_mass_mₑ": 34, "effective_density_of_valence_states_at_300_K_per_cm3": 5e+21, "distance_to_the_next_valence_band_of_its_spin_eV": 0.0}, "ground_state": {"method": "r²SCAN+U", "program": "dft", "energy_above_hull_meV_per_atom": 0, "magnetic_order": "antiferromagnetic", "kind_of_order_is_decided_in_this_method": false}, "notes_on_the_results": {"notes": ["Holes: 530 mₑ along a, 570 along c and 3200 along b, with a harmonic mean of 760. Their density-of-states mass, with all bands and valleys, is 34.1 mₑ. At the edge's own wavevector, the next band of its spin lies 0.01 eV lower. Among the states within 0.1 eV of the edge, that vertical distance falls to zero.", "The magnetic cell is twice as large as the crystal's primitive cell. That folds the bands, so the next band can be the same one, brought from another wavevector.", "The remaining notes are on the crystal's structure and ground state.", "The crystal's relaxation began in space group P2_1/m with 20 atoms in the primitive cell, and ended within 0.03 Å of the higher symmetry of space group Cmcm.", "The magnetic order is undecided, since the lowest states are too close to rank with confidence.", "The gap depends on the order: in r²SCAN+U and on the same k-points, another state, with a net moment of 5.0 μB per formula unit, has a gap that is 0.28 eV narrower."], "on_the_method": {"known_error": "We have no test on magnets or on bands as narrow as its electrons' and holes', whose masses depend strongly on the functional and the U, and whose real carriers often hop as small polarons."}}, "run_times": {"this_property": ["r²SCAN+U single point with band energies, 7 runs (40 atoms, 72 k-points, spin-polarised): from 34 s (bands at 1 k-point) to 2.6 min (bands at 147 k-points) on 16 vCPUs (AMD EPYC), summing to 14 min.", "BoltzTraP2, band interpolation and Boltzmann transport (40 atoms, 28 bands, 153 irreducible k-points): 7 s on 4 vCPUs (AMD EPYC).", "Together these used 3.7 vCPU-hours."]}}